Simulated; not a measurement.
{"formula": "Zr3Co2", "space_group": "Immm", "property": "magnetocrystalline anisotropy and orbital moments", "method": {"name": "r²SCAN with spin–orbit coupling, in the projected form, by second variation, summed by tetrahedra", "program": "dft", "known_error": "On 20 ferromagnetic metals in our tests, given their measured structures and orders, it had the measured easy direction for 16 and the anisotropy constant within a factor of two for 10, but another order can reverse its sign. r²SCAN has no unique form for spins that can tilt. On 60 random magnets with small cells, in the DFT code but with smearing, older PAW data and coarser k-meshes, the spin–orbit part in its multicollinear form, which we trust less, differed from the projected form's by a median of 21%, and had the other sign for 6. In the projected form, second variation came within 10% of self-consistent runs for 56 of the 58 of those that had both."}, "notes": ["The anisotropy is for 0 K, and includes the dipolar energy. We haven't tested the orbital moments against measurements.", "An element's sites are numbered as they come in the structure.", "The remaining notes are on the crystal's structure and ground state.", "r²SCAN puts the magnetic metals Cr, Fe and Co too low in energy beside many of their compounds, so one that has been made can seem unstable, most of all where that element is among its competing phases."], "caution": "Some of these results are doubtful; see the notes after them.", "structure": {"cell": {"a": 3.89, "b": 5.474, "c": 8.229}, "sites": [["Zr", "2a", 0, 0, 0], ["Zr", "4j", 0.5, 0, 0.3015], ["Co", "4h", 0, 0.2221, 0.5]], "relaxed_in": "r²SCAN", "starting_structure": "a calculated one from the Alexandria database"}, "values": {"anisotropy_constant_MJ_per_m3": 0.0005, "anisotropy_energy_meV_per_magnetic_atom": 0.0001, "hard_axis": "b", "direction_is_clear_of_the_k_point_error": false, "orbital_moments_μB": {"spins along a": {"Zr2": -0.003, "Co": 0.013}, "spins along c": {"Zr2": 0.0, "Co": 0.008}}}, "ground_state": {"method": "r²SCAN", "program": "dft", "energy_above_hull_meV_per_atom": 141, "magnetic_order": "antiferromagnetic", "kind_of_order_is_decided_in_this_method": false}, "notes_on_the_results": {"notes": ["In the calculated order, spins are parallel out to 3.89 Å, and opposed in all of the Co–Co pairs at 4.56 Å and in none at 4.59 Å. The real crystal's pattern can be another.", "Spin–orbit coupling is added to the collinear state by second variation. In r²SCAN the spin moments within atomic spheres are Co ±0.20 μB.", "The easiest direction comes out as a. Spins along c cost 0.0001 meV per magnetic atom more, and along b, the hardest, 0.0056. The barrier between the first two is K = 0.0005 MJ/m³, to within about 0.0062 from the k-points and how they are summed. K is too near its error, so which direction is easier isn't settled.", "In meV per magnetic atom, the energy along c less that along a is made of −0.0006 from spin–orbit coupling in second variation with smearing, +0.0005 from removing the smearing and +0.0002 from the dipolar fields between the atoms (without a sample's shape). Half the change in each element's spin–orbit energy is Zr −0.0065, Co +0.0058. That splits what two elements cause together equally between them, and would add up to the first part if second order were exact. The shares leave out what removing the smearing adds, so they are at best a rough guide to which element causes the anisotropy.", "Orbital moments are means over a site's atoms, projected on orthogonalised (Löwdin) atomic orbitals, in second variation, and positive where parallel to the atom's spin.", "The elements' parts nearly cancel, so second variation may be far off a self-consistent result.", "The dipolar part is summed over the spin density of the run without spin–orbit coupling. It leaves out each atom's field on itself, taking an atom to be all the points that lie nearest to it.", "In its projected form, r²SCAN sees the spin density only along the direction that is being tested, so a tilt of the spins away from that direction has no exchange field.", "The finest k-mesh has 2,048 points. The directions' energies are summed on it by tetrahedra, which have no smearing but converge more slowly with the k-mesh. The density, the spin and orbital moments and the elements' shares have a Gaussian smearing of 0.1 eV. The PAW data and the cutoff, of 561 eV, are the defaults of the DFT code.", "The remaining notes are on the crystal's structure and ground state.", "The magnetic order is undecided, since the lowest states are too close to rank with confidence. DFT often gives a metal weak moments that the real one lacks, so this one's may not be real."]}, "run_times": {"this_property": ["r²SCAN single point (10 atoms, 256 k-points, spin-polarised): 70 s on 4 vCPUs (Intel Xeon).", "NumPy and SciPy, dipolar sum over the spin density: 6 s on 4 vCPUs (Intel Xeon).", "r²SCAN single point with force-theorem magnetic anisotropy, continued from the converged state (10 atoms, 256 k-points, 2,048-point k-mesh for the non-self-consistent bands, spin-polarised): 11 min on 4 vCPUs (Intel Xeon).", "Together these used 48 vCPU-minutes."]}}